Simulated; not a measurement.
{"formula": "MgRh4Ir3", "space_group": "C2/m", "property": "Mössbauer parameters", "of": {"nucleus": "193Ir"}, "method": {"name": "r²SCAN", "program": "dft", "known_error": "These runs use's own PAW data, which differ from the ground state's."}, "notes": ["Spin–orbit coupling is left out, which can move the gradients at and beside Ir. In our tests it moved some heavy elements' by next to nothing, and Bi's in Bi₂Se₃ by over half."], "structure": {"cell": {"a": 9.376, "b": 5.418, "c": 4.699, "beta": 109.51}, "sites": [["Mg", "2a", 0, 0, 0], ["Rh", "4e", 0.25, 0.25, 0], ["Rh", "4i", 0.2525, 0, 0.5117], ["Ir", "2b", 0, 0.5, 0], ["Ir", "4h", 0, 0.2544, 0.5]], "relaxed_in": "r²SCAN", "starting_structure": "a calculated one from the Alexandria database"}, "values": {"sites": {"Ir1": {"isomer_shift_mm_per_s": 0.51, "quadrupole_splitting_mm_per_s": 2.52, "Vzz_1e21_V_per_m2": 15.8, "asymmetry": 0.47, "Vzz_axis": "towards a neighbouring Rh"}, "Ir2": {"isomer_shift_mm_per_s": 0.56, "quadrupole_splitting_mm_per_s": 0.89, "Vzz_1e21_V_per_m2": 5.62, "asymmetry": 0.44, "Vzz_axis": "at 90° to its shortest bond (to Ir)"}}, "mean_isomer_shift_mm_per_s": 0.54}, "ground_state": {"method": "r²SCAN", "program": "dft", "energy_above_hull_meV_per_atom": 31, "magnetic_order": "none"}, "notes_on_the_results": {"notes": ["The parameters are for atoms at rest. Velocities are for the γ ray of 73 keV. The splitting has the sign of eQVzz, for the ground level's tabulated quadrupole moment Q of +751 mb (Stone, IAEA, INDC(NDS)-0833, 2021). A site's number counts its element's sites in the structure's order.", "By Löwdin's projections in the DFT code, Ir1's d orbitals hold 7.93 electrons, and dxy + dx²−y² − (dxz + dyz)/2 − dz² is +0.30, with z along the axis of Vzz; Ir2's d orbitals hold 7.96 electrons, and dxy + dx²−y² − (dxz + dyz)/2 − dz² is +0.08, with z along the axis of Vzz. These counts move charge from anions to cations, so they compare only between sites with like neighbours, and to about 0.03 electron. A positive imbalance makes Vzz more positive, but uneven p orbitals, which aren't counted, often outweigh it.", "The isomer shift is against Ir metal, from the density at the nucleus by a straight line that is fitted to the measured shifts of 7 sites. So few sites make the known error itself unsure, and five of them are complex ions, which we calculated in salts of our own choice."]}, "run_times": {"this_property": ["r²SCAN single point with electric field gradients (8 atoms, 3,840 k-points): 34 s on 16 vCPUs (Intel Xeon).", "r²SCAN single point with electric field gradients on a coarser k-mesh as a check (8 atoms, 1,680 k-points): 3.1 min on 4 vCPUs (Intel Xeon).", "r²SCAN single point (8 atoms, 825 k-points): 16 s on 16 vCPUs (AMD EPYC).", "Together these used 26 vCPU-minutes."]}}